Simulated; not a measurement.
{"formula": "BaSr5Ca6", "space_group": "Immm", "property": "relaxed structure and formation energy", "method": {"name": "r²SCAN", "program": "dft", "known_error": "On alloys and other crystals with few anions or none in our tests, it missed measured formation enthalpies by 0.05 eV per atom and volumes by 1.5% on average. Its competing phases and elements may have used any of our builds. Put on one zero, their energies agreed within 0.13 meV per atom in nine of ten, but about one magnetic run in fifty ended in another state."}, "notes": ["A learned potential took the relaxation's first steps, and DFT finished it. No distortion of lower symmetry was looked for, except any that an order of spins or orbitals brings, so the crystal may be unstable against one.", "The hull is built from a list of measured and predicted phases of these elements, in the same method. Most of those were relaxed by a learned potential and then loosely by DFT, which in a few left the potential's cell as it was.", "The states at the Fermi level are averaged over about 0.1 eV.", "A label such as Sr1 counts that element's sites, in the structure's order.", "The formation energy is relative to bcc Ba, fcc Sr (ferromagnetic in r²SCAN, unlike the real metal; the moments lower that metal by about 8 meV per Sr atom) and fcc Ca.", "Our list of phases has no other structure of this formula, so none was compared."], "caution": "Some of these results are doubtful; see the notes after them.", "values": {"formation_energy_eV_per_atom": 0.025, "energy_above_hull_meV_per_atom": 33, "cohesive_energy_eV_per_atom": 1.93, "band_gap_eV": 0.0, "states_at_fermi_level_per_eV_per_atom": 1.14, "unenhanced_sommerfeld_coefficient_mJ_per_K2_per_mol_of_atoms": 2.7, "density_g_per_cm3": 2.24, "volume_Å3_per_atom": 50.39, "magnetic_order": "ferromagnetic", "kind_of_order_is_decided_in_this_method": false, "net_moment_μB_per_formula_unit": 1.53, "dimensions_of_bonding": 3, "is_polar": false, "nearest_neighbours_Å": {"Sr–Ca": 4.09, "Ba–Sr": 4.17}, "neighbours": {"Ba": "4 Sr at 4.17 Å and 8 Ca at 4.18 Å [cuboctahedron]", "Sr1": "8 Ca (4 at 4.10 and 4 at 4.14 Å) and 4 Sr at 4.17 Å [cuboctahedron]", "Sr2": "8 Ca (2 at 4.11, 4 at 4.12 and 2 at 4.14 Å) and 4 Sr (2 at 4.14 and 2 at 4.17 Å) [cuboctahedron]", "Sr3": "8 Ca (2 at 4.09, 4 at 4.16 and 2 at 4.19 Å), 2 Sr at 4.14 Å and 2 Ba at 4.17 Å [cuboctahedron]", "Ca1": "6 Sr (2 at 4.10, 2 at 4.11 and 2 at 4.19 Å), 4 Ca at 4.17 Å and 2 Ba at 4.18 Å [cuboctahedron]", "Ca2": "7 Sr at 4.09 to 4.16 Å, 4 Ca (2 at 4.13 and 2 at 4.17 Å) and 1 Ba at 4.18 Å [cuboctahedron]"}, "lowest_mixture_of_other_formulas": [{"formula": "Sr2Ca", "space_group": "P-3m1", "share_of_atoms": 0.606, "formation_energy_eV_per_atom": -0.01, "structure_is_from": "our own calculations"}, {"formula": "Ca", "share_of_atoms": 0.298}, {"formula": "Ba13Sr2", "space_group": "P-1", "share_of_atoms": 0.096, "formation_energy_eV_per_atom": -0.022, "structure_is_from": "Alexandria"}], "energy_above_that_mixture_meV_per_atom": 33}, "structure": {"cell": {"a": 5.877, "b": 11.647, "c": 17.67}, "sites": [["Ba", "2a", 0, 0, 0], ["Sr", "2d", 0.5, 0, 0.5], ["Sr", "4i", 0, 0, 0.3326], ["Sr", "4j", 0.5, 0, 0.1677], ["Ca", "4h", 0, 0.2453, 0.5], ["Ca", "8l", 0, 0.2524, 0.1678]], "relaxed_in": "r²SCAN", "before_relaxation": {"source": "a calculated one from the Alexandria database", "space_group": "Immm", "cell": {"a": 5.833, "b": 11.483, "c": 17.511}, "sites": [["Ba", "2a", 0, 0, 0], ["Sr", "2d", 0.5, 0, 0.5], ["Sr", "4i", 0, 0, 0.333], ["Sr", "4j", 0.5, 0, 0.1682], ["Ca", "4h", 0, 0.246, 0.5], ["Ca", "8l", 0, 0.2518, 0.1678]]}}, "notes_on_the_results": {"notes": ["The relaxed crystal is itself among the listed phases, one from Alexandria.", "The magnetic order is undecided, since the lowest states are too close to rank with confidence. DFT often gives a metal weak moments that the real one lacks, so this one's may not be real."]}, "run_times": {"relaxation_and_ground_state": ["The learned potential PET-MAD, first guess at the structure, which DFT may not use (12 atoms): 17 s on 4 vCPUs (AMD EPYC).", "r²SCAN single point, 7 runs (12 atoms): from 12 s (48 k-points, light settings) to 53 s (48 k-points, spin-polarised, light settings) on 4 vCPUs (AMD EPYC), summing to 4.6 min.", "r²SCAN single point, 2 runs (24 atoms, 24 k-points, spin-polarised, light settings): 19 to 31 s each on 16 vCPUs (AMD EPYC).", "r²SCAN relaxation, 5 runs (12 atoms): from 18 s (144 k-points, 4 steps) to 69 s (80 k-points, spin-polarised, 5 steps) on 16 vCPUs (AMD EPYC), summing to 3.3 min.", "r²SCAN single point with band energies (12 atoms, 144 k-points, bands at 93 k-points, spin-polarised): 62 s on 16 vCPUs (AMD EPYC).", "Together these used 1.7 vCPU-hours."]}}